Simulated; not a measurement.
{"formula": "Sc7PS5", "space_group": "Cmcm", "property": "orbital make-up of the electronic states", "method": {"name": "r²SCAN, with Löwdin's projections of the states", "program": "our DFT code", "known_error": "In our tests on 61 crystals, our DFT code and VASP agreed within 0.05 eV on a centre and 1 point on a share nine times in ten, but another choice of orbitals often changes a share by 10 to 60% of itself, and typically moves a centre by 0.1 eV, or by 0.3 for an early metal's d and 0.7 for a metal's p."}, "notes": ["Our DFT code projects the states on free atoms' orbitals, made orthogonal by Löwdin's method, and our own script averages over energy, so counts and shares are approximate.", "A shell's centre is the mean energy of the middle 80% of its filled states, over all its element's atoms, and its marks are the means around their 10% and 90% points. Its count includes its share of the bonds, so a formally empty shell has one too.", "Energies are from the Fermi level, and states are counted down to −17 eV. A shell may have gaps between its marks, so its centre is a mean and needn't be a level. Weight in a distant band can pull a mark far out, and the centre too.", "Densities of states are of both spins, and are converged to about 5%, except beside narrow peaks and in dips. Those at the Fermi level are averaged over about 0.1 eV, so beside a steep edge they take in its tail.", "The rest of the states lies in shells that aren't named, such as most elements' outer s, or in no orbital, as between the atoms. Most metals' empty p shells aren't projected on, so their neighbours' counts and shares take in part of that weight.", "The d shell of Sc is wide enough to take in part of the neighbours' states, so its weight in the filled states and at the Fermi level can be too high."], "caution": "The crystal's structure or ground state is in some doubt; see the notes after the results.", "values": {"filled_shells": {"Sc 3d": {"electrons_per_atom": 2.0, "centre_eV": -2.94, "lower_mark_eV": null, "upper_mark_eV": -0.2}, "P 3p": {"electrons_per_atom": 4.1, "centre_eV": -3.65, "lower_mark_eV": -4.9, "upper_mark_eV": -2.8}, "S 3p": {"electrons_per_atom": 4.7, "centre_eV": -5.5, "lower_mark_eV": -6.8, "upper_mark_eV": -4.3}}, "states_at_the_fermi_level_per_eV_per_atom": 0.47, "mean_states_per_eV_per_atom_in_ranges_from_the_fermi_level": {"−1.5 to 0 eV": 0.4, "−0.3 to 0 eV": 0.57, "0 to 0.3 eV": 0.51, "0 to 1.5 eV": 0.74}, "shares_at_the_fermi_level_percent": {"Sc 3d": 86, "S 3p": 4, "P 3p": 1, "the rest": 10}, "states_at_the_fermi_level_per_eV_per_atom_of_its_element": {"Sc 3d": 0.74, "P 3p": 0.038, "S 3p": 0.05}}, "structure": {"cell": {"a": 3.649, "b": 12.045, "c": 21.484}, "sites": [["Sc", "4c", 0, 0.4634, 0.25], ["Sc", "8f", 0, 0.0942, 0.6191], ["Sc", "8f", 0, 0.1899, 0.18], ["Sc", "8f", 0, 0.3616, 0.5383], ["P", "4c", 0, 0.8084, 0.25], ["S", "4a", 0, 0, 0], ["S", "8f", 0, 0.2771, 0.0726], ["S", "8f", 0, 0.4497, 0.6449]], "relaxed_in": "r²SCAN", "starting_structure": "a calculated one from the Alexandria database"}, "ground_state": {"method": "r²SCAN", "program": "our DFT code", "energy_above_hull_meV_per_atom": 23, "magnetic_order": "ferromagnetic", "kind_of_order_is_decided_in_this_method": false}, "notes_on_the_results": {"notes": ["Part of Sc 3d lies far down, among the s bands, which pull its lower mark down to −8.9 eV, so that isn't given as a value.", "Within 1.5 eV of the Fermi level the density of states, per eV and atom and averaged over about 0.1 eV, is highest (1.18) at the upper end of that range. Within 1.5 eV of the Fermi level it is lowest (0.14) at the lower end of that range.", "The remaining notes are on the crystal's structure and ground state.", "The crystal's relaxation began in space group Cmc2_1 with 26 atoms in the primitive cell, and ended within 0.03 Å of the higher symmetry of space group Cmcm.", "The magnetic order is undecided, since a rougher run with opposed spins, which are slight within the atomic spheres, ended near or below parallel spins and wasn't followed up. DFT often gives a metal weak moments that the real one lacks, so this one's may not be real."]}, "run_times": {"this_property": ["Our DFT code, r²SCAN single point with density of states (26 atoms, 300 k-points, 1,083-point k-mesh for the density of states, spin-polarised): 15 min on 16 vCPUs (AMD EPYC)."]}}